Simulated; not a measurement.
{"formula": "Si64Se", "space_group": "P-43m", "property": "phonon spectrum", "method": {"name": "harmonic phonons by finite displacements in r²SCAN", "program": "Our DFT code for the forces and phonopy 4.13 for the interpolation, with our own scripts for the force constants and sums", "known_error": "In our tests of r²SCAN, 11 of 136 crystals with a measured structure had an imaginary mode, and in 7 crystals whose lowest mode was at 20i to 73i cm⁻¹, VASP's lay within 9 cm⁻¹ of it."}, "notes": ["The force constants are from frozen waves at 4 distinct wavevectors, on a superlattice that is at least 21 Å across. The softest waves were calculated again with more k-points.", "The electrons are smeared by 0.15 eV, which weakens any anomaly that comes from the Fermi surface.", "The zone's boundary is listed only where a wave doubles the cell.", "But for a few atoms, the crystal's cell is nearly 32 copies of a smaller one.", "The smaller cell's bands and phonon branches are folded into this one's zone, so a gap may be direct, or a state or mode lie at Γ, only by that folding.", "r²SCAN can invent an imaginary mode in a magnetic metal: in our test it gave a stable ferromagnet (hcp Co) a large one, in two programs.", "The k-points can move a metal's low modes far: in our tests a denser mesh raised one by half in one metal, and made a large imaginary one real in another.", "The spectrum is that of this magnetic state, and weak moments that the real metal lacks could hide an instability.", "The dispersion's lines are in the reciprocal axes of the conventional cell, and run from Γ up to the wave that doubles the primitive cell. A point with * is interpolated, which is least sure for the lowest branches, and can make a real mode imaginary. Only the lowest and the highest modes are listed, and … stands for the rest.", "A negative frequency is an imaginary one.", "The remaining notes are on the crystal's structure and ground state.", "r²SCAN can give a metal moments that are too large, or that the real one lacks, and can choose the wrong order."], "caution": "Some of these results are doubtful; see the notes after them.", "values": {"has_imaginary_modes": null, "highest_frequency_cm-1": 506, "optical_frequencies_at_gamma_cm-1": [-20, -20, -20, 16, 16, 113, 113, 113, 116, 116, 116, 129, 129, 129, 131, 131, 131, 131, 131, 131, 134, 134, 136, 136, 136, 140, 140, 140, 143, 143, 143, 144, 149, 149, 149, 156, 156, 156, 162, 162, 162, 174, 199, 199, 199, 199, 199, 200, 200, 200, 205, 205, 205, 207, 207, 207, 209, 209, 209, 210, 210, 210, 211, 211, 211, 225, 225, 231, 231, 231, 243, 268, 268, 273, 273, 273, 277, 281, 281, 281, 281, 281, 281, 328, 328, 335, 335, 335, 346, 346, 346, 355, 355, 355, 355, 361, 369, 369, 369, 376, 376, 376, 386, 386, 386, 388, 388, 395, 402, 402, 402, 406, 410, 410, 410, 410, 414, 414, 417, 417, 417, 421, 421, 421, 434, 434, 434, 440, 440, 447, 447, 447, 449, 455, 455, 455, 458, 458, 458, 462, 462, 462, 462, 462, 465, 465, 465, 466, 466, 466, 469, 469, 469, 470, 470, 470, 471, 471, 471, 471, 472, 472, 472, 472, 478, 478, 479, 480, 480, 480, 481, 481, 481, 482, 482, 482, 484, 484, 485, 485, 485, 485, 485, 485, 486, 486, 486, 489, 489, 506, 506, 506], "frequencies_at_zone_boundary_cm-1": {"R": [-48, -48, -20, -20, -20, 94, 94, 94, 96, 96, 96, 97, 97, 97, 98, 98, 108, 108, 108, 132, 132, 143, 143, 143, 147, 147, 147, 147, 148, 148, 148, 149, 149, 150, 150, 150, 150, 150, 150, 150, 162, 162, 162, 172, 197, 197, 197, 198, 198, 201, 201, 201, 204, 204, 204, 204, 204, 204, 206, 206, 206, 206, 206, 207, 210, 210, 210, 220, 223, 223, 223, 225, 225, 225, 231, 277, 277, 297, 297, 297, 307, 313, 315, 315, 315, 317, 317, 317, 318, 318, 319, 319, 319, 321, 321, 321, 322, 322, 322, 368, 368, 368, 381, 381, 384, 384, 384, 386, 402, 402, 402, 409, 409, 409, 410, 410, 411, 411, 411, 413, 414, 414, 414, 416, 416, 416, 434, 434, 434, 435, 435, 448, 448, 448, 451, 460, 460, 460, 460, 461, 461, 461, 461, 461, 463, 463, 463, 466, 467, 467, 467, 467, 469, 469, 470, 471, 471, 471, 471, 471, 471, 473, 473, 473, 476, 476, 476, 476, 477, 477, 477, 477, 477, 477, 477, 477, 480, 480, 480, 486, 486, 486, 486, 486, 489, 489, 489, 490, 490, 490, 492, 492, 493, 493, 493], "M": [-46, -23, -14, -14, 91, 91, 92, 92, 102, 114, 114, 114, 121, 123, 123, 124, 124, 124, 131, 131, 138, 143, 148, 148, 152, 153, 153, 153, 153, 153, 156, 156, 157, 157, 158, 158, 161, 162, 163, 163, 168, 168, 170, 170, 170, 172, 172, 173, 173, 173, 179, 179, 179, 180, 180, 180, 184, 186, 186, 191, 194, 195, 195, 196, 199, 199, 204, 216, 219, 220, 220, 260, 267, 274, 274, 276, 277, 279, 279, 280, 300, 301, 301, 314, 317, 317, 317, 322, 324, 325, 327, 327, 332, 332, 335, 338, 344, 354, 354, 360, 360, 365, 366, 372, 374, 379, 379, 383, 386, 387, 387, 390, 390, 390, 401, 405, 405, 415, 416, 420, 420, 421, 426, 428, 434, 434, 435, 444, 444, 445, 445, 446, 449, 450, 451, 451, 452, 452, 453, 457, 457, 461, 461, 462, 462, 464, 464, 464, 464, 464, 465, 466, 466, 467, 468, 469, 469, 470, 470, 470, 470, 471, 472, 473, 474, 474, 474, 474, 476, 476, 477, 477, 477, 478, 478, 478, 479, 480, 482, 482, 482, 482, 482, 484, 484, 484, 486, 487, 490, 492, 492, 493, 493, 493, 494], "X": [-29, -29, -6, 22, 78, 78, 78, 88, 88, 122, 124, 126, 126, 127, 130, 131, 131, 132, 136, 136, 137, 140, 140, 141, 141, 143, 152, 152, 153, 153, 153, 154, 154, 155, 156, 157, 157, 157, 158, 159, 159, 159, 169, 169, 169, 170, 171, 174, 174, 175, 177, 178, 179, 179, 183, 183, 183, 184, 187, 187, 191, 210, 216, 219, 219, 219, 220, 222, 222, 224, 235, 235, 242, 243, 244, 244, 244, 285, 300, 307, 308, 308, 309, 318, 318, 320, 322, 322, 323, 327, 327, 327, 327, 330, 332, 348, 356, 356, 356, 363, 371, 373, 373, 376, 376, 377, 377, 383, 383, 384, 385, 389, 389, 390, 397, 397, 402, 403, 414, 417, 417, 417, 425, 428, 430, 432, 432, 441, 444, 444, 448, 451, 453, 453, 453, 454, 455, 456, 456, 457, 458, 458, 458, 458, 458, 458, 460, 461, 461, 464, 465, 465, 465, 465, 468, 468, 468, 468, 469, 470, 471, 471, 474, 474, 474, 476, 476, 476, 477, 477, 477, 477, 477, 478, 478, 478, 479, 479, 480, 481, 481, 481, 482, 483, 483, 484, 484, 484, 484, 491, 491, 494, 494, 500, 503]}, "dispersion_cm-1": {"(ζ, 0, 0)": {"ζ = 0": [-20, -20, -20, 0, 0, 0, 16, 16, 113, 113, 113, 116, 116, 116, 129, 129, 129, 131, 131, 131, 131, 131, 131, 134, 134, 136, 136, 136, 140, 140, 140, 143, 143, 143, 144, 149, 149, 149, 156, 156, 156, "…", 485, 485, 485, 485, 485, 485, 486, 486, 486, 489, 489, 506, 506, 506], "ζ = 1/4*": [-27, -27, -19, 19, 45, 45, 46, 73, 111, 111, 117, 120, 120, 126, 126, 127, 132, 133, 133, 133, 134, "…", 486, 486, 486, 495, 502, 502, 505], "ζ = 1/2": [-29, -29, -6, 22, 78, 78, 78, 88, 88, 122, 124, 126, 126, 127, 130, 131, 131, 133, 135, 135, 137, "…", 484, 484, 491, 491, 494, 494, 500, 503]}, "(ζ, ζ, 0)": {"ζ = 0": [-20, -20, -20, 0, 0, 0, 16, 16, 113, 113, 113, 116, 116, 116, 129, 129, 129, 131, 131, 131, 131, 131, 131, 134, 134, 136, 136, 136, 140, 140, 140, 143, 143, 143, 144, 149, 149, 149, 156, 156, 156, "…", 485, 485, 485, 485, 485, 485, 486, 486, 486, 489, 489, 506, 506, 506], "ζ = 1/4*": [-26, -22, -18, 13, 52, 63, 67, 93, 111, 114, 117, 118, 122, 122, 124, 126, "…", 491, 493, 500, 500, 502], "ζ = 1/2": [-46, -23, -14, -14, 91, 91, 92, 92, 102, 114, 114, 114, 121, 123, 123, 124, 124, 124, 131, 131, "…", 490, 492, 492, 493, 493, 493, 494]}, "(ζ, ζ, ζ)": {"ζ = 0": [-20, -20, -20, 0, 0, 0, 16, 16, 113, 113, 113, 116, 116, 116, 129, 129, 129, 131, 131, 131, 131, 131, 131, 134, 134, 136, 136, 136, 140, 140, 140, 143, 143, 143, 144, 149, 149, 149, 156, 156, 156, "…", 485, 485, 485, 485, 485, 485, 486, 486, 486, 489, 489, 506, 506, 506], "ζ = 1/4*": [-23, -23, -16, 27, 27, 71, 71, 107, 112, 112, 115, 115, 116, 118, 122, 122, 126, 126, 127, 128, 140, 140, 141, "…", 486, 486, 489, 492, 492, 497, 500, 500], "ζ = 1/2": [-48, -48, -20, -20, -20, 94, 94, 94, 96, 96, 96, 97, 97, 97, 98, 98, 108, 108, 108, 132, 132, 143, 143, 143, 147, 147, 147, 147, 148, 148, 148, 149, 149, 150, 150, 150, 150, 150, 150, "…", 486, 486, 486, 489, 489, 489, 490, 490, 490, 492, 492, 493, 493, 493]}}, "density_of_states": {"bin_width_cm-1": 40, "percent_of_modes": [1, 1, 3, 13, 11, 6, 3, 5, 7, 7, 7, 24, 9], "percent_imaginary": 1.7}, "mean_frequency_cm-1": null, "zero_point_energy_meV_per_atom": null, "vibrational_entropy_J_per_K_mol_atoms": null, "isochoric_heat_capacity_J_per_K_mol_atoms": null}, "structure": {"cell": {"a": 10.947}, "sites": [["Si", "4e", 0.1309, 0.1309, 0.1309], ["Si", "4e", 0.2555, 0.2555, 0.2555], ["Si", "4e", 0.6251, 0.6251, 0.6251], ["Si", "4e", 0.7501, 0.7501, 0.7501], ["Si", "6f", 0.2572, 0, 0], ["Si", "6g", 0.2502, 0.5, 0.5], ["Si", "12h", 0.2512, 0.5, 0], ["Si", "12i", 0.1261, 0.1261, 0.6224], ["Si", "12i", 0.3763, 0.3763, 0.125], ["Se", "1a", 0, 0, 0]], "relaxed_in": "r²SCAN", "starting_structure": "a calculated one from the Open Quantum Materials Database"}, "ground_state": {"method": "r²SCAN", "program": "our DFT code", "energy_above_hull_meV_per_atom": 96, "magnetic_order": "antiferromagnetic", "kind_of_order_is_decided_in_this_method": false}, "notes_on_the_results": {"notes": ["Those differ slightly, which adds to the error of any difference between the runs, and can by itself fail a check.", "It isn't settled whether any mode is imaginary. The lowest calculated mode is 48i cm⁻¹ at R. That mode's stiffness is within the calculation's noise of zero. It has 100% of its kinetic energy on Si. Si moves furthest.", "The sums over the modes don't count as values, since they need every mode to be real, which is in doubt. With every imaginary mode, which is 1.7% of all, taken as a real one of the same size, the sums over the zone give a mean frequency of 320 cm⁻¹, a zero-point energy of 59.6 meV per atom, and at 298 K an entropy of 20.5 and a heat capacity of 20.1 J/(K·mol of atoms).", "It's calculated as a metal, without LO–TO splitting, so if the real crystal has a gap, the top of each band of modes may be too low.", "The forces are those of its calculated antiferromagnetic order at 0 K.", "The remaining notes are on the crystal's structure and ground state.", "The magnetic order is undecided, since the lowest states are too close to rank with confidence."]}, "run_times": {"this_property": ["Our DFT code, r²SCAN single point, 36 runs (130 atoms, spin-polarised): from 1.9 min to 8.1 min (both of those: 16 k-points) on 16 vCPUs (AMD EPYC), summing to 3.6 h.", "Our DFT code, r²SCAN single point, 86 runs (260 atoms, spin-polarised): from 6.2 min (8 k-points) to 43 min (32 k-points) on 32 vCPUs, summing to 21 h.", "Our DFT code, r²SCAN single point, 12 runs (130 atoms, 4×4×4 k-mesh, spin-polarised): 88 min to 3.3 h each on 32 vCPUs (AMD EPYC), summing to 34 h.", "phonopy, phonon spectrum and thermal properties from given force constants (65 atoms): 3 s on 4 vCPUs (AMD EPYC).", "phonopy, phonon density of states from given force constants (65 atoms): 2 s on 4 vCPUs (AMD EPYC).", "A run: 2 s on 4 vCPUs (AMD EPYC).", "Together these used 1813 vCPU-hours."]}}